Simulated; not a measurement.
{"formula": "Ba4PtF", "space_group": "Cmcm", "property": "electric field gradients and quadrupole couplings", "method": {"name": "r²SCAN", "program": "dft", "known_error": "In our tests on 74 crystals, 83 quadrupole couplings of various elements lay typically 10% from the measured ones, and within 25% four times in five, though small ones can be far off."}, "notes": ["The gradients are for atoms at rest. Vzz is the tensor's principal value of largest size. A coupling is the size of eQVzz/h, for the isotope's tabulated quadrupole moment Q (Stone, IAEA, INDC(NDS)-0833, 2021). A site's number counts its element's sites in the structure's order.", "Spin–orbit coupling is left out, which can move the gradients at and beside Pt. In our tests it moved some heavy elements' by next to nothing, and Bi's in Bi₂Se₃ by over half."], "caution": "Some of these results are doubtful; see the notes after them.", "structure": {"cell": {"a": 10.571, "b": 10.958, "c": 9.352}, "sites": [["Ba", "8f", 0, 0.1958, 0.0168], ["Ba", "8g", 0.2058, 0.4814, 0.25], ["Pt", "4c", 0, 0.9897, 0.25], ["F", "4c", 0, 0.3456, 0.25]], "relaxed_in": "r²SCAN", "starting_structure": "a calculated one from the Alexandria database"}, "values": {"sites": {"Ba1": {"Vzz_1e21_V_per_m2": -10.2, "asymmetry": 0.46, "Vzz_axis": "towards a neighbouring F", "isotope": "137Ba", "quadrupole_coupling_size_MHz": 58.1, "highest_NQR_line_MHz": 30.0}, "Ba2": {"Vzz_1e21_V_per_m2": -12.6, "asymmetry": 0.05, "Vzz_axis": "towards a neighbouring F", "isotope": "137Ba", "quadrupole_coupling_size_MHz": 72.0, "highest_NQR_line_MHz": 36.0}, "Pt": {"Vzz_1e21_V_per_m2": null}, "F": {"Vzz_1e21_V_per_m2": -0.42, "asymmetry": 0.72}}}, "ground_state": {"method": "r²SCAN", "program": "dft", "energy_above_hull_meV_per_atom": 56, "magnetic_order": "none"}, "notes_on_the_results": {"notes": ["In 10²¹ V/m², Vzz comes out as +6.04 (asymmetry 0.35) at Pt. That isn't given as a value, since it's what is left of large parts that cancel, on which our codes have disagreed.", "At F, a coarser mesh of k-points may change the gradient by up to a quarter, or by 0.04 × 10²¹ V/m² where it is small."]}, "run_times": {"this_property": ["r²SCAN single point with electric field gradients, 2 runs (12 atoms): 18 s (360 k-points) and 18 s (192 k-points) on 16 vCPUs (AMD EPYC)."]}}